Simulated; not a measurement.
{"subject": "Diffusion of P in place of Si, with one Si vacancy, along the coincidence interface of Si-terminated NiSi2(111) with O-terminated α-quartz SiO2(0001)", "series": ["Vacancies, alone or with a guest, diffusing along the coincidence interface of Si-terminated NiSi2(111) with O-terminated α-quartz SiO2(0001), in which the moving element changes", "Diffusion of P in place of Si, with one Si vacancy, along interfaces of NiSi2 (fluorite), in which the liner or cap changes"], "method": "Plane-wave PAW r²SCAN, at a cutoff of 540 eV, with no spin–orbit coupling, zero-point energy, tunnelling or entropy. The periodic cell has 179 sites and one defect, 10.1 Å from its images. Its size is fixed, as are the atoms at its second interface, 16.6 Å away through the NiSi2 and 10.9 Å on the other side. The perfect crystal's cell has 96 sites, and meshes that are about as dense. A learned potential proposed the defect's forms and the hops between them, some of several atoms at once, from 4.5 Å into the NiSi2, where heights are negative, to 1.0 Å beyond the interface. Any Si site of the SiO2 in that zone counted as the wire's do. The guest wasn't tried on the other sites of the SiO2 or inside that, where it may lie lower. An optimiser of ours then relaxed on r²SCAN's forces the forms that might be lowest, and the forms and saddles of the lowest routes, aiming at 0.03 eV/Å, on 4 k-points and with a Gaussian smearing of 0.25 eV. Those runs had no spin. It passed by those of the host's hops that the potential, corrected by the case's DFT results, put about 0.3 eV or more under their route's top. Hops in which atoms pass from site to site in a ring round the cell, or that take an antisite about half its width from the rest of the defect, were left out. Each relaxed hop was traced from end to end, in steps that move no atom by more than about 1 Å, so a short one may have no points but its ends and its top. No frequencies were calculated. Each energy is a single point on 24 k-points, with a search for lower electronic states, extrapolated from a smearing of 0.15 eV. There the program solves a few k-points and interpolates to the rest, and the search's trials take a coarser mesh. The other methods are such single points on r²SCAN's deciding structures, on 24 k-points, scaled to their own volume of NiSi2: PBEsol (510 eV, lengths × 1.0007) and RPBE (510 eV, lengths × 1.0174). Lengths, charges and moments are r²SCAN's. A route is a chain of hops that carries P on without end, at least partly along the named direction, and its migration barrier is its highest point over that defect's lowest form. A guest and its vacancy or extra atom travel together, within about half the cell's width, so routes on which they part are left out. Of the host's atoms only Si was sent from site to site, so forms and routes with antisites weren't sought, though any that turned up count. They could raise or lower the barrier. Each migration barrier counts from the lowest state in its own cell, so where the interface binds the mover it can have a higher one than the crystal and still carry more.", "known_errors": "In random cases without a gap, a second search, twice as hard and on another potential, changed the easiest direction's value by 0.03 eV on average (2% of the mean value), and by over 0.1 eV in 4 of 32, and the other direction's by 0.02 eV on average (1% of the mean value), and by over 0.1 eV in 3 of 32. In tests, mostly of metals' grain boundaries, a new search in a cell of about twice the area changed the easiest direction's value by 0.15 eV on average (8% of the mean value), and by over 0.1 eV in 7 of 12, and the other direction's by 0.13 eV on average (6% of the mean value), and by over 0.1 eV in 3 of 11. One ordered boundary or interface at 0 K isn't a real one, which is more disordered and has many routes. ", "lab_check": "This sort missed its lab check, of activation energies along wires' interfaces. Differences between liners or caps were off by 0.39 eV, or 128% of their measured size. Real liners and caps are often amorphous, and ours are crystals.", "clean_interface": {"method": "r²SCAN", "surface_cells_of_wire_and_partner": [7, 4], "angle_between_their_shortest_lattice_vectors_deg": 19.1, "wire_strain_percent": 0, "partner_principal_strains_percent": [2.4, 2.4], "wire_thickness_A": 16.6, "partner_thickness_A": 10.9, "wire_atoms_in_a_full_layer": 21, "wire_atoms_added_at_the_interface": 6, "wires_outer_layers": [{"atoms": 27, "spacing_from_the_partners_first_layer_A": 3.17}], "pairs_across_the_interface": {"Ni-O": {"shortest_A": 3.16}, "Ni-Si": {"shortest_A": 3.82}, "Si-O": {"shortest_A": 1.61, "within_2.12_A": {"pairs_per_nm2": 9.1, "mean_A": 1.64}}, "Si-Si": {"shortest_A": 3.04}}, "a_layer_of_the_wire": "It has 3 planes, over which its values are means. The outermost plane is 1.77 Å from the partner's first layer.", "work_of_separation_J_m2": 5.64, "parted_face": "The faces keep the interface's own arrangement or number of atoms, so they aren't both perfect.", "work_of_adhesion_against_a_perfect_face_J_m2": 4.92, "work_of_parting_one_layer_within_the_wire_J_m2": 2.64, "bonds_that_the_partners_bare_face_formed_A": {"O-O": [1.61, 1.61, 1.61, 1.62]}, "partner": "Every layer of it has distorted, by 0.22 to 0.83 Å.", "found_by": "learned potentials' searches over translations and the number of the wire's formula units, with the lowest forms relaxed in r²SCAN. The orientation and termination were chosen, and the interface was kept sharp.", "antisites": "The clean interface already has Ni on a site of the crystal's Si (4.9 Å from the plane). Sites here are named by their atoms in the clean cell. So a guest or vacancy in such an atom's place is really on the other sublattice, and its binding includes that antisite's removal, while the other element in its place restores the crystal's order."}, "doubts": ["Some of these results are doubtful; see the notes after them."], "in_the_perfect_crystal": [{"defect": "P in place of Si, with one Si vacancy", "searched": {"PET-MAD": {"starts": 97, "forms": 5, "paths": 5}, "r²SCAN": {"forms": 2, "paths": 2}}, "forms": [{"form": "A", "P": {"neighbours_A": {"Ni": [2.3, 2.3, 2.37, 2.37], "Si": [2.72, 2.72, 2.72, 2.72, 2.87]}, "next_atom_beyond_those_A": 3.66, "Voronoi_volume_A3": 15.6, "from_the_nearest_Si_site_A": 0.12, "Bader_charge_e": -0.34}, "emptiest_Si_site_before_it_was_emptied": {"neighbours_A": {"Ni": [2.33, 2.33, 2.33, 2.33], "Si": [2.69, 2.69, 2.69, 2.69, 2.69, 2.69]}, "next_atom_beyond_those_A": 3.81, "Voronoi_volume_A3": 14.0}, "nearest_atom_to_that_site_now_A": 2.42, "P_to_that_A": 2.57, "over_the_lowest_form_eV": {"r²SCAN": 0.0}}, {"form": "B", "P": {"neighbours_A": {"Ni": [2.28, 2.34, 2.34, 2.35], "Si": [2.72, 2.72, 2.73, 2.74, 2.74, 2.74]}, "next_atom_beyond_those_A": 3.78, "Voronoi_volume_A3": 14.3, "from_the_nearest_Si_site_A": 0.01, "Bader_charge_e": -0.34}, "emptiest_Si_site_before_it_was_emptied": {"neighbours_A": {"Ni": [2.33, 2.33, 2.33, 2.33], "Si": [2.69, 2.69, 2.69, 2.69, 2.69, 2.69]}, "next_atom_beyond_those_A": 3.81, "Voronoi_volume_A3": 14.0}, "nearest_atom_to_that_site_now_A": 2.43, "P_to_that_A": 3.8, "over_the_lowest_form_eV": {"r²SCAN": 0.25}}], "main_hops": [{"hop": 1, "between_forms": ["A", "A"], "atoms_that_move_A": [["P", 2.45]], "P_at_the_top": {"neighbours_A": {"Ni": [2.18, 2.18]}, "next_atom_beyond_those_A": 2.54, "Voronoi_volume_A3": 16.2, "Bader_charge_e": -0.46}, "top_over_its_two_ends_eV": {"r²SCAN": [1.11, 1.11]}, "top_over_the_lowest_form_eV": {"r²SCAN": 1.11}}, {"hop": 2, "between_forms": ["A", "B"], "atoms_that_move_A": [["Si", 2.5]], "Si_at_the_top": {"neighbours_A": {"Ni": [2.13, 2.14]}, "next_atom_beyond_those_A": 2.77, "Voronoi_volume_A3": 17.4, "Bader_charge_e": 0.65}, "top_over_its_two_ends_eV": {"r²SCAN": [1.47, 1.22]}, "top_over_the_lowest_form_eV": {"r²SCAN": 1.47}}], "lowest_route_in_any_direction": {"hops_in_a_repeat": 6, "repeat_A": 3.8, "highest_hop": 2, "migration_barrier_eV": {"r²SCAN": 1.47, "PBEsol": 1.32, "RPBE": 1.28}}}], "at_the_interface": [{"defect": "P in place of Si, with one Si vacancy", "searched": {"PET-MAD": {"starts": 713, "forms": 447, "paths": 287}, "r²SCAN": {"forms": 29, "paths": 11, "further_tops_looked_at": 6}}, "forms": [{"form": "A", "P": {"height_A": -0.76, "neighbours_A": {"Si": [2.26, 2.32, 2.35], "Ni": [2.28]}, "next_atom_beyond_those_A": 2.99, "Voronoi_volume_A3": 18.8, "from_the_nearest_Si_site_A": 0.11, "Bader_charge_e": -1.41}, "emptiest_Si_site_before_it_was_emptied": {"height_A": -2.2, "neighbours_A": {"Ni": [2.31, 2.32, 2.35], "Si": [2.38, 2.62, 2.65, 2.66]}, "next_atom_beyond_those_A": 3.49, "Voronoi_volume_A3": 17.2}, "nearest_atom_to_that_site_now_A": 2.15, "P_to_that_A": 2.35, "host_atoms_well_off_their_sites": 4, "over_the_lowest_form_eV": {"r²SCAN": 0.0}}, {"form": "B", "P": {"height_A": -0.73, "neighbours_A": {"Si": [2.24, 2.34, 2.35], "Ni": [2.3]}, "next_atom_beyond_those_A": 3.06, "Voronoi_volume_A3": 18.4, "from_the_nearest_Si_site_A": 0.16, "Bader_charge_e": -1.39}, "emptiest_Si_site_before_it_was_emptied": {"height_A": -2.02, "neighbours_A": {"Ni": [2.28, 2.3, 2.32, 2.53], "Si": [2.42, 2.64, 2.67, 2.79]}, "next_atom_beyond_those_A": 2.99, "Voronoi_volume_A3": 14.7}, "nearest_atom_to_that_site_now_A": 2.22, "P_to_that_A": 2.51, "over_the_lowest_form_eV": {"r²SCAN": 0.03}}, {"form": "C", "P": {"height_A": -0.75, "neighbours_A": {"Si": [2.26, 2.33, 2.34], "Ni": [2.28]}, "next_atom_beyond_those_A": 2.98, "Voronoi_volume_A3": 18.9, "from_the_nearest_Si_site_A": 0.12, "Bader_charge_e": -1.4}, "emptiest_Si_site_before_it_was_emptied": {"height_A": -2.2, "neighbours_A": {"Ni": [2.31, 2.32, 2.35], "Si": [2.38, 2.62, 2.65, 2.66]}, "next_atom_beyond_those_A": 3.49, "Voronoi_volume_A3": 17.2}, "nearest_atom_to_that_site_now_A": 2.21, "P_to_that_A": 2.4, "over_the_lowest_form_eV": {"r²SCAN": 0.03}}, {"form": "D", "P": {"height_A": -2.14, "neighbours_A": {"Ni": [2.25, 2.27, 2.32], "Si": [2.32, 2.68, 2.72, 2.73]}, "next_atom_beyond_those_A": 3.47, "Voronoi_volume_A3": 17.1, "from_the_nearest_Si_site_A": 0.07, "Bader_charge_e": -0.63}, "emptiest_Si_site_before_it_was_emptied": {"height_A": -2.08, "neighbours_A": {"Ni": [2.25, 2.3, 2.32, 2.36], "Si": [2.59, 2.66, 2.71, 2.81]}, "next_atom_beyond_those_A": 3.28, "Voronoi_volume_A3": 15.9}, "nearest_atom_to_that_site_now_A": 2.29, "P_to_that_A": 3.71, "over_the_lowest_form_eV": {"r²SCAN": 0.6}}, {"form": "E", "P": {"height_A": -1.98, "neighbours_A": {"Ni": [2.22, 2.25, 2.25, 2.38], "Si": [2.61, 2.75, 2.79, 2.81]}, "next_atom_beyond_those_A": 3.27, "Voronoi_volume_A3": 15.9, "from_the_nearest_Si_site_A": 0.12, "Bader_charge_e": -0.34}, "emptiest_Si_site_before_it_was_emptied": {"height_A": -2.19, "neighbours_A": {"Ni": [2.3, 2.34, 2.36, 2.38], "Si": [2.39, 2.52, 2.57]}, "next_atom_beyond_those_A": 2.9, "Voronoi_volume_A3": 15.4}, "nearest_atom_to_that_site_now_A": 2.3, "P_to_that_A": 3.8, "over_the_lowest_form_eV": {"r²SCAN": 0.91}}, {"form": "F", "P": {"height_A": -2.03, "neighbours_A": {"Ni": [2.23, 2.24, 2.26, 2.41], "Si": [2.56, 2.75, 2.79, 2.86]}, "next_atom_beyond_those_A": 3.28, "Voronoi_volume_A3": 16.0, "from_the_nearest_Si_site_A": 0.12, "Bader_charge_e": -0.36}, "emptiest_Si_site_before_it_was_emptied": {"height_A": -2.2, "neighbours_A": {"Ni": [2.31, 2.32, 2.35], "Si": [2.38, 2.62, 2.65, 2.66]}, "next_atom_beyond_those_A": 3.49, "Voronoi_volume_A3": 17.2}, "nearest_atom_to_that_site_now_A": 2.32, "P_to_that_A": 3.63, "over_the_lowest_form_eV": {"r²SCAN": 1.11}}, {"form": "G", "P": {"height_A": -2.21, "neighbours_A": {"Ni": [2.23, 2.24, 2.26, 2.29], "Si": [2.58, 2.62, 2.86]}, "next_atom_beyond_those_A": 3.38, "Voronoi_volume_A3": 16.3, "from_the_nearest_Si_site_A": 0.15, "Bader_charge_e": -0.4}, "emptiest_Si_site_before_it_was_emptied": {"height_A": -3.72, "neighbours_A": {"Ni": [2.33, 2.35, 2.35, 2.38, 2.43, 2.47], "Si": [2.71, 2.72, 2.72, 2.79, 2.9]}, "next_atom_beyond_those_A": 3.49, "Voronoi_volume_A3": 13.1}, "nearest_atom_to_that_site_now_A": 2.29, "P_to_that_A": 2.57, "over_the_lowest_form_eV": {"r²SCAN": 1.33}}], "main_hops": [{"hop": 1, "between_forms": ["one that isn't listed", "one that isn't listed"], "atoms_that_move_A": [["Si", 2.73], ["Si", 2.69]], "Si_at_the_top": {"height_A": -4.62, "neighbours_A": {"Ni": [2.15, 2.16, 2.62, 2.7], "Si": [2.45, 2.68], "P": [2.78]}, "next_atom_beyond_those_A": 3.22, "Voronoi_volume_A3": 16.4, "Bader_charge_e": 0.62}, "top_over_the_lowest_form_eV": {"r²SCAN": 2.34}}, {"hop": 2, "between_forms": ["E", "G"], "atoms_that_move_A": [["Si", 2.75]], "Si_at_the_top": {"height_A": -3.3, "neighbours_A": {"Ni": [2.13, 2.15, 2.33]}, "next_atom_beyond_those_A": 2.65, "Voronoi_volume_A3": 15.4, "Bader_charge_e": 0.58}, "top_over_its_two_ends_eV": {"r²SCAN": [1.49, 1.08]}, "top_over_the_lowest_form_eV": {"r²SCAN": 2.4}}, {"hop": 3, "between_forms": ["F", "D"], "atoms_that_move_A": [["P", 3.61]], "P_at_the_top": {"height_A": -1.7, "neighbours_A": {"Si": [2.21], "Ni": [2.22]}, "next_atom_beyond_those_A": 2.62, "Voronoi_volume_A3": 18.1, "Bader_charge_e": -0.65}, "top_over_its_two_ends_eV": {"r²SCAN": [1.33, 1.84]}, "top_over_the_lowest_form_eV": {"r²SCAN": 2.44}}], "lowest_route_along_[-101]": {"hops_in_a_repeat": 17, "repeat_A": {"[-101]": 1.9, "[1-21]": 9.89}, "highest_hop": 3, "migration_barrier_eV": {"r²SCAN": 2.44, "PBEsol": 2.2, "RPBE": 2.09}}, "lowest_route_along_[1-21]": {"hops_in_a_repeat": 17, "repeat_A": {"[-101]": 1.9, "[1-21]": 9.89}, "highest_hop": 3, "migration_barrier_eV": {"r²SCAN": 2.44, "PBEsol": 2.2, "RPBE": 2.09}}}], "result": {"in the perfect crystal": {"migration_barrier_eV": {"r²SCAN": 1.47, "PBEsol": 1.32, "RPBE": 1.28}}, "along [-101]": {"migration_barrier_eV": {"r²SCAN": 2.44, "PBEsol": 2.2, "RPBE": 2.09}}, "along [1-21]": {"migration_barrier_eV": {"r²SCAN": 2.44, "PBEsol": 2.2, "RPBE": 2.09}}, "segregation_energy_eV_negative_if_bound": {"r²SCAN": -0.52, "PBEsol": -0.57, "RPBE": -0.73}, "easiest_top_over_the_lowest_state_in_the_perfect_crystal_eV": {"r²SCAN": 1.92, "PBEsol": 1.63, "RPBE": 1.36}, "easiest_direction_less_the_perfect_crystal_eV": {"r²SCAN": 0.97, "PBEsol": 0.88, "RPBE": 0.81}, "agreement": "The methods agree on the sign. In r²SCAN, PBEsol and RPBE the migration barrier is higher along the interface. They span 0.16 eV, or 16% of the largest.", "with_the_segregation_energy_counted": {"about": "That difference plus the segregation energy is the change in the activation energy of the flux that this defect carries, while it's dilute and in equilibrium with the perfect crystal. A strongly bound one soon fills its sites, and then gains less. Another defect may carry more.", "easiest_direction_less_the_perfect_crystal_eV": {"r²SCAN": 0.45, "PBEsol": 0.3, "RPBE": 0.08}, "agreement": "The methods agree on the sign. In r²SCAN, PBEsol and RPBE that flux has a higher activation energy along the interface. They span 0.37 eV, or 82% of the largest."}, "log10_rates": {"about": "The common logarithm of (kT/h) exp(−E/kT), per second, with that migration barrier as E. The prefactor is assumed, and entropies and correlation are left out, so it may be off by a few powers of ten. It's for a defect that is already there.", "at_100_C": {"easiest direction": {"r²SCAN": -20.1, "PBEsol": -16.8, "RPBE": -15.3, "spread": 4.8}, "perfect crystal": {"r²SCAN": -7.0, "PBEsol": -4.9, "RPBE": -4.4, "spread": 2.6}}, "at_400_C": {"easiest direction": {"r²SCAN": -5.1, "PBEsol": -3.3, "RPBE": -2.5, "spread": 2.6}, "perfect crystal": {"r²SCAN": 2.1, "PBEsol": 3.3, "RPBE": 3.6, "spread": 1.5}}}}, "structures": {"of": "P in place of Si, with one Si vacancy, at the interface, relaxed in r²SCAN", "cell_A": [[9.52, 3.2978, 0.0], [-7.616, 6.5957, 0.0], [-0.1953, -0.3357, 27.5296]], "interface_at_z_A": 13.76, "symbols": "Ni Ni Ni Ni Ni Ni Ni O O O O O O O O Si Si Si Si Si Si Si Si Si Si Si Si Si Si Si Si Si Si Ni Ni Ni Ni Ni Ni Ni Ni Ni Ni Ni Ni Ni Ni Ni Ni Ni Ni Ni Ni Ni Ni Ni Ni Ni Ni Ni Ni O O O O O O O O O O O O O O O O O O O O O O O O O O O O O O O O O O O O O O O O Ni Ni Si Si Si Si Si Si Si Si Si Si Si Si Si Si Si Si Si Si Si Si Si Si Si Si Si Si Si Si Si Si Si Si Si Si Si Si Si Si Si Si Si Si Si Si Si Si Si Si Si Si Si Si Si Si Si Si Si Si Si Si Si Si Si Si Si Si Si Si Si Si Si Si Si Si P", "lowest_form_A": [[-1.74, 1.22, 26.25], [-3.65, 4.5, 26.31], [2.08, 1.29, 26.14], [0.28, 4.61, 26.12], [-1.82, 7.69, 25.91], [4.02, 4.52, 26.15], [2.06, 7.89, 26.2], [3.27, 1.29, 23.21], [-1.68, 4.64, 23.58], [7.64, 2.52, 23.68], [2.84, 5.8, 23.77], [3.87, 3.5, 24.17], [0.03, 6.48, 23.38], [-0.31, 2.35, 23.74], [-5.04, 5.41, 23.82], [0.15, 2.38, 25.32], [-0.93, 5.78, 24.53], [3.78, 1.88, 24.68], [2.15, 5.79, 25.29], [0.15, 8.96, 25.32], [5.96, 5.67, 25.54], [-5.51, 5.62, 25.4], [-1.65, 3.48, 26.82], [-3.66, 6.7, 26.82], [2.12, 3.44, 26.84], [0.16, 6.78, 26.8], [5.87, 3.31, 26.74], [3.95, 6.72, 26.77], [0.19, 0.18, 26.76], [-4.75, 6.44, 22.61], [-1.24, 3.28, 22.79], [-0.02, 7.9, 22.6], [3.39, 4.51, 22.95], [0.41, 0.48, 1.71], [-1.45, 3.77, 1.73], [-3.41, 7.08, 1.71], [2.32, 3.77, 1.73], [0.38, 7.08, 1.68], [6.12, 3.72, 1.64], [4.23, 7.03, 1.63], [-5.29, 5.92, 4.76], [0.43, 2.66, 4.79], [-1.48, 5.97, 4.78], [4.24, 2.65, 4.77], [2.33, 5.97, 4.74], [0.41, 9.26, 4.76], [6.13, 5.96, 4.75], [-3.25, 4.9, 7.85], [2.33, 1.48, 7.8], [0.49, 4.87, 7.81], [-1.46, 8.14, 7.91], [4.24, 4.73, 7.74], [2.25, 8.18, 7.82], [-1.51, 1.56, 7.8], [-1.33, 3.63, 10.83], [-3.29, 6.93, 10.9], [2.42, 3.78, 10.75], [0.53, 7.14, 10.94], [6.04, 3.8, 10.87], [4.36, 7.04, 11.42], [0.48, 0.34, 10.8], [4.59, 1.94, 14.78], [0.41, 4.96, 14.56], [-0.1, 0.15, 14.6], [5.3, 6.56, 14.77], [2.22, 2.96, 14.53], [-2.0, 6.03, 14.72], [6.9, 4.26, 14.84], [2.96, 7.6, 14.38], [-3.18, 6.84, 16.85], [0.28, 2.98, 16.31], [1.66, 8.33, 16.58], [4.97, 4.64, 16.52], [2.3, 4.77, 16.43], [-0.9, 7.96, 16.14], [-2.37, 2.99, 16.5], [-5.56, 6.14, 15.98], [2.38, 0.82, 18.29], [-0.87, 4.64, 17.93], [7.45, 2.99, 18.07], [3.65, 5.91, 18.39], [3.53, 3.25, 18.19], [0.28, 7.0, 18.31], [-1.0, 2.08, 18.5], [-4.5, 4.87, 18.08], [4.24, 1.55, 20.03], [0.9, 5.07, 19.9], [-0.5, 0.19, 20.15], [-4.22, 3.42, 20.29], [1.74, 2.58, 20.01], [-1.6, 6.12, 19.92], [6.56, 4.44, 20.09], [3.04, 8.02, 19.79], [-3.47, 6.1, 21.68], [-0.36, 3.49, 21.44], [1.3, 8.01, 21.69], [4.61, 4.78, 21.93], [2.13, 4.0, 22.1], [-1.42, 7.96, 21.76], [-2.61, 2.59, 22.29], [-6.11, 6.45, 21.73], [4.08, 4.74, 12.47], [4.26, 7.03, 8.81], [2.31, 1.58, 0.86], [0.44, 4.88, 0.85], [-1.54, 8.13, 0.73], [4.21, 4.81, 0.85], [2.3, 8.17, 0.9], [-1.49, 1.57, 0.93], [-3.36, 4.89, 0.96], [0.43, 2.66, 2.45], [-1.49, 5.98, 2.44], [4.22, 2.66, 2.44], [2.3, 5.98, 2.4], [0.41, 9.26, 2.42], [6.14, 5.94, 2.4], [-5.3, 5.94, 2.41], [-3.39, 7.05, 4.0], [2.34, 3.75, 4.02], [0.42, 7.06, 3.98], [6.13, 3.76, 3.96], [4.23, 7.04, 3.97], [0.42, 0.46, 4.02], [-1.47, 3.77, 4.03], [2.34, 1.51, 5.53], [0.45, 4.88, 5.53], [-1.48, 8.15, 5.57], [4.23, 4.86, 5.49], [2.32, 8.15, 5.54], [-1.5, 1.57, 5.53], [-3.38, 4.85, 5.56], [-1.42, 5.97, 7.12], [4.24, 2.58, 7.1], [2.44, 6.01, 7.16], [0.4, 9.26, 7.1], [6.05, 6.01, 7.17], [-5.26, 5.8, 7.2], [0.43, 2.64, 7.11], [-3.38, 7.04, 8.65], [2.35, 3.69, 8.54], [0.45, 7.04, 8.67], [6.14, 3.76, 8.62], [4.17, 2.52, 11.6], [0.41, 0.46, 8.58], [-1.41, 3.74, 8.6], [0.48, 4.86, 10.17], [-1.43, 8.17, 10.31], [4.24, 5.04, 10.04], [2.57, 8.02, 10.18], [-1.45, 1.45, 10.16], [-3.4, 4.69, 10.21], [2.35, 1.52, 10.18], [-1.34, 5.88, 11.6], [3.73, 3.0, 13.88], [2.26, 5.88, 11.69], [8.04, 2.78, 11.74], [6.28, 5.89, 11.77], [4.11, 6.67, 13.65], [1.3, 3.92, 15.46], [-2.29, 7.36, 15.61], [6.08, 5.42, 15.64], [2.59, 8.84, 15.37], [-4.63, 6.29, 17.3], [-0.99, 3.16, 17.32], [0.21, 8.23, 17.28], [3.6, 4.65, 17.39], [2.99, 2.06, 19.14], [-0.32, 5.7, 19.03], [7.87, 4.07, 19.2], [4.26, 7.2, 19.14], [1.11, 3.79, 20.88], [-2.46, 7.09, 20.86], [5.86, 5.46, 21.14], [2.3, 8.96, 20.86], [-1.04, 5.11, 13.8], [8.14, 4.04, 13.78], [-5.26, 6.0, 11.69], [-1.38, 2.96, 13.01]], "top_of_the_easiest_route_A": [[-1.74, 1.22, 26.25], [-3.65, 4.5, 26.31], [2.08, 1.29, 26.14], [0.28, 4.61, 26.12], [-1.82, 7.69, 25.91], [4.02, 4.52, 26.15], [2.06, 7.89, 26.2], [3.27, 1.29, 23.21], [-1.68, 4.64, 23.58], [7.64, 2.52, 23.68], [2.84, 5.8, 23.77], [3.87, 3.5, 24.17], [0.03, 6.48, 23.38], [-0.31, 2.35, 23.74], [-5.04, 5.41, 23.82], [0.15, 2.38, 25.32], [-0.93, 5.78, 24.53], [3.78, 1.88, 24.68], [2.15, 5.79, 25.29], [0.15, 8.96, 25.32], [5.96, 5.67, 25.54], [-5.51, 5.62, 25.4], [-1.65, 3.48, 26.82], [-3.66, 6.7, 26.82], [2.12, 3.44, 26.84], [0.16, 6.78, 26.8], [5.87, 3.31, 26.74], [3.95, 6.72, 26.77], [0.19, 0.18, 26.76], [-4.75, 6.44, 22.61], [-1.24, 3.28, 22.79], [-0.02, 7.9, 22.6], [3.39, 4.51, 22.95], [0.42, 0.48, 1.7], [-1.45, 3.78, 1.71], [-3.41, 7.1, 1.71], [2.32, 3.78, 1.72], [0.38, 7.09, 1.68], [6.12, 3.74, 1.64], [4.24, 7.04, 1.62], [-5.28, 5.94, 4.76], [0.43, 2.67, 4.76], [-1.48, 6.0, 4.76], [4.24, 2.68, 4.77], [2.34, 6.01, 4.73], [0.41, 9.29, 4.76], [6.14, 5.99, 4.74], [-3.26, 4.93, 7.86], [2.34, 1.51, 7.78], [0.51, 4.9, 7.69], [-1.46, 8.18, 7.9], [4.26, 4.78, 7.75], [2.24, 8.25, 7.82], [-1.5, 1.62, 7.83], [-1.27, 3.77, 10.85], [-3.37, 6.99, 10.92], [2.33, 3.75, 10.73], [0.45, 7.05, 10.91], [6.07, 3.81, 10.84], [4.33, 7.01, 11.43], [0.47, 0.36, 10.81], [4.5, 2.02, 14.67], [0.28, 5.12, 14.93], [-0.11, 0.09, 14.58], [5.23, 6.52, 14.73], [2.17, 3.16, 14.63], [-2.05, 6.16, 14.82], [6.88, 4.26, 14.8], [2.83, 7.49, 14.45], [-4.08, 6.69, 16.22], [0.26, 2.95, 16.43], [0.71, 8.09, 15.97], [4.92, 4.61, 16.47], [2.24, 4.81, 16.63], [-1.78, 7.88, 16.8], [-2.42, 2.97, 16.48], [-6.46, 5.71, 16.65], [2.34, 0.72, 18.42], [-0.95, 4.63, 17.97], [7.4, 2.99, 18.01], [3.78, 5.76, 18.53], [3.54, 3.12, 18.13], [0.22, 7.0, 18.28], [-1.11, 2.07, 18.54], [-4.5, 4.8, 18.11], [4.21, 1.56, 20.1], [0.87, 5.1, 19.9], [-0.42, 0.07, 20.0], [-4.05, 3.36, 20.29], [1.72, 2.62, 19.98], [-1.63, 6.14, 19.92], [6.62, 4.29, 20.19], [3.14, 7.88, 19.91], [-3.47, 6.08, 21.69], [-0.37, 3.5, 21.44], [1.29, 8.02, 21.69], [4.62, 4.76, 21.93], [2.13, 4.02, 22.09], [-1.43, 7.95, 21.78], [-2.59, 2.53, 22.34], [-6.11, 6.46, 21.73], [4.11, 4.68, 12.41], [4.22, 7.08, 8.84], [2.31, 1.6, 0.86], [0.44, 4.89, 0.84], [-1.54, 8.14, 0.72], [4.21, 4.82, 0.84], [2.3, 8.18, 0.9], [-1.49, 1.58, 0.93], [-3.35, 4.91, 0.96], [0.43, 2.67, 2.44], [-1.49, 5.99, 2.43], [4.22, 2.68, 2.43], [2.31, 5.99, 2.39], [0.41, 9.28, 2.42], [6.14, 5.96, 2.4], [-5.3, 5.96, 2.41], [-3.39, 7.08, 4.0], [2.34, 3.78, 4.01], [0.42, 7.1, 3.98], [6.13, 3.78, 3.96], [4.24, 7.07, 3.96], [0.42, 0.47, 4.01], [-1.47, 3.79, 4.01], [2.34, 1.54, 5.51], [0.45, 4.9, 5.45], [-1.47, 8.18, 5.56], [4.24, 4.89, 5.5], [2.32, 8.18, 5.54], [-1.5, 1.6, 5.54], [-3.38, 4.88, 5.56], [-1.43, 6.0, 7.1], [4.25, 2.62, 7.1], [2.46, 6.07, 7.14], [0.4, 9.32, 7.1], [6.06, 6.04, 7.17], [-5.27, 5.83, 7.2], [0.44, 2.66, 7.08], [-3.38, 7.08, 8.66], [2.37, 3.73, 8.52], [0.46, 7.1, 8.64], [6.14, 3.81, 8.62], [4.18, 2.6, 11.5], [0.42, 0.49, 8.6], [-1.4, 3.79, 8.59], [0.47, 4.94, 9.9], [-1.44, 8.16, 10.3], [4.15, 5.07, 10.08], [2.49, 7.98, 10.24], [-1.43, 1.52, 10.21], [-3.43, 4.72, 10.24], [2.31, 1.53, 10.16], [-1.45, 5.96, 11.72], [3.67, 3.24, 13.99], [8.04, 2.74, 11.72], [6.3, 5.91, 11.76], [3.98, 6.63, 13.64], [1.22, 4.01, 15.66], [-2.75, 7.35, 15.63], [6.04, 5.42, 15.6], [2.13, 8.62, 15.39], [-5.07, 6.12, 17.35], [-1.07, 3.14, 17.36], [-0.25, 8.15, 17.26], [3.62, 4.58, 17.46], [2.96, 2.0, 19.16], [-0.36, 5.7, 19.03], [7.87, 3.99, 19.19], [4.36, 7.1, 19.21], [1.1, 3.81, 20.87], [-2.48, 7.09, 20.89], [5.92, 5.37, 21.18], [2.34, 8.91, 20.85], [-1.06, 5.19, 13.97], [8.16, 4.06, 13.76], [-5.28, 5.95, 11.69], [-1.32, 3.04, 13.04], [0.86, 4.73, 12.07]]}, "notes_on_the_results": {"doubts": ["At the interface a lone Si vacancy's lowest form has antisites in r²SCAN. Those weren't sought systematically beside the guest, so the pair may be only metastable, and its values don't compare with that vacancy's."]}, "run_times": ["search for forms and paths on the learned potential PET-MAD (178 atoms): 16,572 s on 16 vCPUs (AMD EPYC).", "r²SCAN relaxations of forms, paths and saddles in the DFT code, 13 runs (178 atoms): 13 to 303 s each on one H100.", "force constants on the learned potential PET-MAD, from which DFT's optimiser starts, 8 runs (178 atoms): 91 to 630 s each on 8 vCPUs (AMD EPYC, Intel Xeon).", "search for forms and paths on the learned potential PET-MAD, 14 runs (95 to 178 atoms): 2 to 2,136 s each on 8 vCPUs (AMD EPYC, Intel Xeon).", "r²SCAN single point, with a search for lower electronic states, in the DFT code, 10 runs (178 atoms): 44 to 60 s each on one H100.", "PBEsol stresses of the perfect crystal, for its lattice, in the DFT code (3 atoms): 6 s on 16 vCPUs (AMD EPYC).", "PBEsol single point, with a search for lower electronic states, in the DFT code, 4 runs (178 atoms): 23 to 28 s each on one H100.", "RPBE stresses of the perfect crystal, for its lattice, in the DFT code (3 atoms): 6 s on 16 vCPUs (AMD EPYC).", "RPBE single point, with a search for lower electronic states, in the DFT code, 4 runs (178 atoms): 25 to 27 s each on one H100.", "r²SCAN single point, with a search for lower electronic states, in the DFT code (179 atoms): 611 s on 16 vCPUs (AMD EPYC).", "PBEsol single point, with a search for lower electronic states, in the DFT code (179 atoms): 1,448 s on 16 vCPUs (Intel Xeon).", "RPBE single point, with a search for lower electronic states, in the DFT code (179 atoms): 402 s on 16 vCPUs (Intel Xeon).", "r²SCAN relaxations of forms, paths and saddles in the DFT code, 3 runs (95 atoms): 197 to 424 s each on 8 vCPUs (AMD EPYC 9755).", "r²SCAN single point, with a search for lower electronic states, in the DFT code, 5 runs (95 to 96 atoms): 533 to 759 s each on 8 vCPUs (AMD EPYC, AMD EPYC 9755).", "PBEsol single point, with a search for lower electronic states, in the DFT code, 3 runs (95 to 96 atoms): 292 to 408 s each on 8 vCPUs (AMD EPYC, AMD EPYC 9755).", "RPBE single point, with a search for lower electronic states, in the DFT code, 3 runs (95 to 96 atoms): 342 to 415 s each on 8 vCPUs (AMD EPYC, AMD EPYC 9755)."]}